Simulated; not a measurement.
{"property": "capture of carriers at a defect's level", "host": "α-Al₂O₃", "formula": "Al2O3", "space_group": "R-3c", "defect": "C on a site of Al next to C on a site of Al", "symbol": "C_Al–C_Al", "level": "(+2/+1)", "method": "Every value is calculated by DFT, and not measured, in our plane-wave PAW DFT code. Each is under its method's name: the screened hybrid HSE06; DD-r²SCAN, which is r²SCAN with a share of 1/ε∞ = 0.322 of unscreened exact exchange; the middle-range hybrid HISS; or plain r²SCAN, whose gap is too narrow. The cell has 190 sites, on r²SCAN's lattice, with one mean-value k-point and smooth cutoffs centred on 510 eV (HSE06 and HISS) and 540 eV (DD-r²SCAN and r²SCAN). Each charge's start came from a search of many sites, shapes and spins in r²SCAN and HSE06, on an earlier build. HSE06 relaxed those starts. To find two states that a downhill path joins, one charge's structure is then given the other charge and relaxed. Each method relaxed both states at those spins, and followed each along the line through the minima, with closed shells kept unpolarised. Lower electronic states were searched for at both minima's structures, and not at the other points. The points take a looser SCF tolerance than the default, which moved a test's energy by under 0.2 meV. Where the carrier leaves its orbital on the defect, the difference of the two curves is extended as a straight line. Levels have Kumagai and Oba's correction (Phys. Rev. B 89, 195205), and count from that method's own band edges. The ions beyond the cell are added, as a second vibration that a point charge displaces, to the relaxation energies, Huang–Rhys factors, light, barriers and cross-sections. Cross-sections follow Alkauskas, Yan and Van de Walle (Phys. Rev. B 90, 075202), on each method's anharmonic curves. All take HSE06's electron–phonon coupling with the bands within 26 meV of the edge, uncorrected for the cell's charge, and a point charge's Sommerfeld factor at HSE06's harmonic mean mass. That analysis is by our own code. There is no spin–orbit coupling, dispersion term, vibrational entropy or narrowing of the gap by vibrations.", "lab_check": {"result": "This kind missed most of the marks that were set before it was compared with measurements. Only its levels passed. The figures are HSE06's, mostly for Si, Ge and GaN, and no gate oxide or silicon nitride was checked.", "levels": "Passed in HSE06 and DD-r²SCAN, and missed in the other two. 55 of 57 were found, and missed by 0.13 eV on average (10% of the gap), and by up to 0.67. DD-r²SCAN's missed by 0.13, HISS's by 0.18 and r²SCAN's by 0.28. Differences within a host missed by 0.14 eV, which is 90% of their mean size, though those over 0.2 eV had the right sign in 93% of pairs. The only three in oxides (Ga₂O₃ and ZnO) were all about 0.4 eV too shallow (34 to 71% of their depth). HSE06's gaps of GaN and AlN are 8% too narrow, and the other hybrids' 5 to 16% too wide. Oxides' gaps may be further off.", "relaxation_energies": "Missed. 20 were too large by 0.17 eV on average (53% of the measured mean), as an offset and not a factor, and the other hybrids' were larger still. In GaN about 0.07 eV of that comes from how the measured ones are defined. Changes within a host were good to 28%, and those over 0.1 eV had the right sign in 96% of pairs. Ten phonon energies were 37% too low, largely as they leave out the ions beyond the cell.", "light": "Missed. All 16 energies were too low, by 0.45 eV on average (17%; DD-r²SCAN's missed by 12% and HISS's by 11%) and by up to 1.3 in ZnO, though changes over 0.2 eV within a host all had the right sign. Ten widths in GaN were within 11% on average, but their order was unreliable.", "cross_sections": "Missed badly. 30 of 44 got a value. The 16 that release under three times their relaxation energy were off by a median factor of 10, and by up to 10⁵. The other 14 were off by a median factor of about 6,000, and by up to 10¹⁰ or more, nearly all too low, as were all 7 at attractive centres.", "barriers": "Missed. The cross-sections' own had a value for only 11, which missed by 0.02 eV on average, or as much as their size. Of the 16 classical barriers on the curves, 8 were under 0.1 eV, and the rest were 0.12 to 2.3 eV. So a high barrier or a small cross-section here doesn't show that the real capture is slow."}, "known_error": "A random sample, of 69 levels of 25 defects, was repeated in HSE06 in a cell about twice as large, at one k-point. In gaps over 2 eV the levels moved by 0.3% of the gap on average, the relaxation energies by 1.5% of their mean and the barriers by 5% of theirs. In narrower gaps those were 1.3%, 7% and 27%, the last mostly in a few cases. Cross-sections typically moved under twofold, but at worst by over 10⁵ (in Ge). By the later, fuller set of those repeats, about one in nine distances between the minima, and one in seven Huang–Rhys factors, moved by 10% or more. Searching 26 crossings in all coordinates changed their barriers by about 20% of their mean, and lowered 5 by over 0.1 eV. In a small cell, VASP's HSE06 repeated 172 sums of the two relaxation energies to 0.3% of their mean in the wider gaps, and to 0.5% in the narrower. In one more it ended in another electronic state, and was 55% higher. A barrier that rests on an extended curve is rough. Searching 61 defects again, with three times the random moves, found a lower state at 7 of their 183 stable charges (4%).", "definitions": "Q is the mass-weighted distance along the straight line from the higher charge's minimum (x = 0) to the lower's (x = 1). A charge's relaxation energy is its energy at the other's structure above its own minimum. Its phonon energy is from the cell's curvature along Q about that minimum, and its Huang–Rhys factor counts the phonons in its relaxation. A barrier on the curves is the least classical energy at which the two states meet, with the carrier at its band's edge. Tunnelling or a crossing off the line can make a real activation energy far lower, and a repulsive centre's field adds to it. Marcus's is (released − λ)²/4λ, for the mean relaxation energy λ, where the two are within twofold. A capture is inverted if it releases more than the final charge's relaxation energy. Light's energies are vertical ones, between the level and that band's edge. They're given where they lie in the gap and both charges keep the carrier on the defect, and don't show that it glows. A width is at half height, for a Gaussian. It takes one vibration along the line for all those in the cell, and so is narrower than they would give wherever soft and stiff ones both take part. A cross-section is for direct capture by many phonons alone, into one final structure, and is the coefficient over √(3kT/m), with the density-of-states mass. It leaves out capture through excited or hydrogen-like states, other vibrations, Auger capture and light, so a real one can be far larger. The carrier is taken to be in its band, though many oxides trap holes by themselves. A host's atom between the sites, with an empty site beside it, has sometimes just swung aside by about 1 Å, with its bonds whole. A small v is a vacancy.", "notes_with_values_in_HSE06_unless_they_name_another_method": ["Some of these results are doubtful; see the notes after them."], "band_gap_eV": {"HSE06": 8.11, "DD-r²SCAN": 10.15, "HISS": 9.45, "r²SCAN": 7.15}, "level_above_valence_band_eV": {"HSE06": 4.81, "DD-r²SCAN": 5.75, "HISS": 5.4, "r²SCAN": 3.85}, "distance_between_the_minima_u½Å": {"HSE06": 1.49, "DD-r²SCAN": 1.52, "HISS": 1.49, "r²SCAN": 1.5}, "longest_move_of_an_atom_Å": {"HSE06": 0.2, "DD-r²SCAN": 0.2, "HISS": 0.19, "r²SCAN": 0.21}, "part_of_each_relaxation_energy_from_ions_beyond_the_cell_eV": 0.39, "states": [{"charge": 2, "net_spin_μB": 0, "structure_in_HSE06": "One C lies 0.88 Å from a 6-fold site of Al, with 3 O at 1.26 to 1.31 Å. One C lies 0.88 Å from a 6-fold site of Al, with 3 O at 1.26 to 1.31 Å. Those two atoms are 3.57 Å apart.", "relaxation_energy_eV": {"HSE06": 2.28, "DD-r²SCAN": 2.48, "HISS": 2.43, "r²SCAN": 2.2}, "phonon_energy_meV": {"HSE06": 86, "DD-r²SCAN": 89, "HISS": 89, "r²SCAN": 85}, "Huang_Rhys_factor": {"HSE06": 26.0, "DD-r²SCAN": 27.0, "HISS": 27.0, "r²SCAN": 25.0}}, {"charge": 1, "net_spin_μB": 1, "structure_in_HSE06": "One C lies 0.89 Å from a 6-fold site of Al, with 3 O at 1.26 to 1.31 Å. One C lies 0.68 Å from a 6-fold site of Al, with 3 O at 1.35 to 1.42 Å. Those two atoms are 3.43 Å apart.", "relaxation_energy_eV": {"HSE06": 1.66, "DD-r²SCAN": 2.03, "HISS": 1.98, "r²SCAN": 1.5}, "phonon_energy_meV": {"HSE06": 83, "DD-r²SCAN": 86, "HISS": 86, "r²SCAN": 81}, "Huang_Rhys_factor": {"HSE06": 19.0, "DD-r²SCAN": 23.0, "HISS": 22.0, "r²SCAN": 17.0}}], "electron_capture": {"reaction": "C_Al–C_Al(+2) + e⁻ → C_Al–C_Al(+1)", "centre": "attractive", "energy_released_eV": {"HSE06": 3.31, "DD-r²SCAN": 4.4, "HISS": 4.05, "r²SCAN": 3.3}, "barrier_rests_on_an_extended_curve_in": "DD-r²SCAN and HISS", "barrier_on_the_curves_eV": {"HSE06": "not found, as the level stops moving", "HISS": "0.6 to 0.9, by where the extension begins", "r²SCAN": "not found, as the level stops moving"}, "Marcus's_barrier_eV": {"HSE06": 0.23, "DD-r²SCAN": 0.51, "HISS": 0.38, "r²SCAN": 0.29}, "emitted_light_eV": {"HSE06": 1.65, "DD-r²SCAN": 2.37, "HISS": 2.07, "r²SCAN": 1.8}, "its_width_at_0_K_eV": {"HSE06": 0.61, "HISS": 0.78, "r²SCAN": 0.61}, "absorbed_light_that_frees_the_carrier_eV": {"HSE06": 5.59, "DD-r²SCAN": 6.88, "HISS": 6.48, "r²SCAN": 5.5}, "doubts_on_the_cross_section": "An attractive centre often captures much faster through its hydrogen-like states.", "direct_multiphonon_cross_section_at_300_K_cm²": {"DD-r²SCAN": 2.4e-18}, "in_HSE06": {"coupling_eV_per_u½Å": 0.052, "coupling_taken_at": "C_Al–C_Al(+1)", "Sommerfeld_factor_at_300_K": 20.0}}, "hole_capture": {"reaction": "C_Al–C_Al(+1) + h⁺ → C_Al–C_Al(+2)", "centre": "repulsive", "energy_released_eV": {"HSE06": 4.81, "DD-r²SCAN": 5.75, "HISS": 5.4, "r²SCAN": 3.85}, "Marcus's_barrier_eV": {"HSE06": 1.02, "DD-r²SCAN": 1.35, "HISS": 1.16, "r²SCAN": 0.54}, "emitted_light_eV": {"HSE06": 2.53, "DD-r²SCAN": 3.27, "HISS": 2.97, "r²SCAN": 1.65}, "its_width_at_0_K_eV": {"HSE06": 1.02, "DD-r²SCAN": 1.08, "HISS": 1.08, "r²SCAN": 0.97}, "absorbed_light_that_frees_the_carrier_eV": {"HSE06": 6.47, "DD-r²SCAN": 7.78, "HISS": 7.38, "r²SCAN": 5.35}, "direct_multiphonon_cross_section_at_300_K_cm²": {"HSE06": 7e-24, "DD-r²SCAN": "under 1e-24", "HISS": "under 1e-24", "r²SCAN": 4.4e-21}, "in_HSE06": {"coupling_eV_per_u½Å": 0.023, "coupling_taken_at": "C_Al–C_Al(+2)", "Sommerfeld_factor_at_300_K": 0.0013, "coefficient_at_300_K_cm³_per_s": 5.6e-17, "cross_section_cm²": {"150 K": "under 1e-24", "450 K": 4.9e-23}, "its_activation_energy_near_300_K_eV": 0.11}}, "agreement_between_methods": {"the_level_lies": {"in the gap's upper half": "HSE06, DD-r²SCAN, HISS and r²SCAN"}, "the_electron's_capture_is": {"inverted": "HSE06, DD-r²SCAN, HISS and r²SCAN"}, "the_hole's_capture_is": {"inverted": "HSE06, DD-r²SCAN, HISS and r²SCAN"}, "range_of_λ_among_the_hybrids_as_percent_of_its_mean": 13}, "atoms_in_HSE06": {"orbital_that_takes_the_carrier": "By Löwdin's projections at x = 0.5 and one k-point, which can make like atoms differ, it has 57% on C2 (mostly p), 13% on O2 (mostly p), 8% on O4 (mostly p) and 7% on O5 (mostly p), and 1% on the half of the atoms that is furthest from the defect.", "bonds_and_near_distances_that_change_most_Å_from_+2_to_+1": ["Al2–O2 2.217 → 2.035", "O4–Al4 2.262 → 2.110", "O5–Al3 2.258 → 2.123", "Al1–O5 2.265 → 2.141", "O5–C2 1.307 → 1.422", "O4–C2 1.301 → 1.408"], "columns": "atom | place at x = 0, in Å from the defect's middle | move to x = 1, in Å | moments at x = 0 and 1, in μB | Bader charges likewise", "nearest_atoms": ["C1 | -0.01 -1.39 1.12 | 0.01 0.00 0.01 | 0.00 0.00 | 2.39 2.38", "C2 | 0.01 1.39 -1.12 | 0.00 -0.03 0.20 | 0.00 0.56 | 2.39 1.66", "O1 | -0.63 -0.29 1.20 | 0.01 0.00 0.01 | 0.00 0.01 | -1.38 -1.38", "O2 | 0.63 0.29 -1.20 | 0.00 -0.08 -0.08 | 0.00 0.12 | -1.38 -1.43", "O3 | 1.29 -1.40 1.10 | 0.01 -0.01 0.02 | 0.00 0.00 | -1.41 -1.42", "O4 | -1.29 1.40 -1.10 | -0.08 0.05 -0.05 | 0.00 0.09 | -1.41 -1.44", "O5 | 0.66 2.52 -1.12 | 0.09 0.04 -0.03 | 0.00 0.08 | -1.42 -1.44", "O6 | -0.66 -2.52 1.12 | 0.00 0.00 0.00 | 0.00 0.00 | -1.42 -1.42", "Al1 | 2.38 2.67 0.34 | -0.06 -0.01 -0.04 | 0.00 0.01 | 2.59 2.59", "Al2 | -0.07 -1.47 -2.36 | 0.02 0.07 0.04 | 0.00 0.01 | 2.59 2.59", "Al3 | 2.45 2.76 -2.48 | -0.04 -0.01 0.02 | 0.00 0.01 | 2.58 2.58", "Al4 | -2.41 2.81 -2.47 | 0.04 -0.04 0.02 | 0.00 0.01 | 2.58 2.58"]}, "curves_in_HSE06": {"columns": "x | Q in u½Å | the cell's energy in eV above its own minimum, of C_Al–C_Al(+2) | of C_Al–C_Al(+1). Brackets mark a point that the curve leaves out, as one charge's electrons are changing their state there or before it, and a dash one that wasn't obtained.", "points": ["-1.16 | -1.73 | 2.593 | –", "-0.85 | -1.26 | 1.395 | –", "-0.55 | -0.82 | 0.598 | (2.203)", "-0.27 | -0.40 | 0.141 | 1.662", "0.00 | 0.00 | 0.000 | 1.266", "0.25 | 0.37 | 0.123 | 0.856", "0.50 | 0.75 | 0.489 | 0.419", "0.75 | 1.12 | 1.084 | 0.111", "1.00 | 1.49 | 1.888 | 0.000", "1.28 | 1.92 | 3.015 | 0.151", "1.57 | 2.34 | 4.303 | 0.600", "1.87 | 2.78 | 5.805 | 1.391", "2.19 | 3.27 | 7.543 | 2.580"]}, "host_crystal": {"primitive_cell_Å": ["-4.7596 0.0000 0.0000", "2.3798 -4.1219 0.0000", "-2.3798 1.3740 4.3321"], "supercell_matrix": [[-2, -3, -1], [0, 2, -1], [3, 0, -1]], "nearest_image_Å": 12.7, "means_over_directions_in_r²SCAN": {"optical_permittivity": 3.1, "static_permittivity": 10.1, "mean_longitudinal_optical_phonon_meV": 108}, "masses_of_one_band_and_valley_in_HSE06": {"electron": {"density_of_states": 0.38, "harmonic_mean": 0.38}, "hole": {"density_of_states": 2.1, "harmonic_mean": 0.9}}}, "notes_on_the_results": {"notes_with_values_in_HSE06_unless_they_name_another_method": ["This C_Al–C_Al(+1) lies 0.25 eV above the lowest that was found at that charge, and so is metastable. The level between the two charges' lowest states is at 4.55 eV from the valence band's edge.", "C_Al–C_Al(+1) is never the lowest charge (a negative U), by at least 1.74 eV: +2 and 0 are equal at 2.81 eV from the valence band's edge.", "In HSE06 and r²SCAN the level stops moving along the line before it reaches the conduction band. An excited state, which an extended curve may follow, or other motions could still take it there, so this doesn't show that electrons are captured slowly.", "In HSE06 the carrier moves to other atoms on the way to the conduction band, and the curves follow it. Its first orbital might still reach the band.", "In DD-r²SCAN the carrier changes its orbital on the defect between the minima. The curves keep to one orbital, so barriers beyond that change are less sure."]}, "run_times": ["HSE06 relaxation and search for lower electronic states in our DFT code, 4 runs (190 atoms): 24 to 36 s each on one H100.", "HSE06 in our DFT code: both charges' relaxations, the points of both curves, and the searches for lower electronic states (190 atoms): 138 s on one H100.", "HSE06 relaxation of the perfect supercell, and band edges in the primitive cell, in our DFT code (190 atoms): 22 s on one H200.", "HSE06 electron–phonon couplings with the band edges in our DFT code (190 atoms): 108 s on one H100.", "DD-r²SCAN in our DFT code: both charges' relaxations, the points of both curves, and the searches for lower electronic states (190 atoms): 225 s on one H100.", "DD-r²SCAN relaxation of the perfect supercell, and band edges in the primitive cell, in our DFT code (190 atoms): 14 s on one H200.", "HISS in our DFT code: both charges' relaxations, the points of both curves, and the searches for lower electronic states (190 atoms): 211 s on one H100.", "HISS relaxation of the perfect supercell, and band edges in the primitive cell, in our DFT code (190 atoms): 28 s on one H200.", "r²SCAN in our DFT code: both charges' relaxations, the points of both curves, and the searches for lower electronic states (190 atoms): 736 s on 32 vCPUs (Intel Xeon 6975P-C).", "r²SCAN relaxation of the perfect supercell, and band edges in the primitive cell, in our DFT code (190 atoms): 12 s on 32 vCPUs (AMD EPYC)."]}